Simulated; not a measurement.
{"formula": "C10H8N6O7", "space_group": "P-1", "property": "spin–orbit splittings at the band edges", "method": {"name": "r²SCAN with spin–orbit coupling", "program": "dft", "known_error": "In our tests on 11 semiconductors with no atom heavier than tellurium, r²SCAN's split-off energies were typically 5% under the measured ones (in Carrier and Wei, arXiv:cond-mat/0403409), while its gaps are usually too narrow, and its spin splittings have had only one test against measurement (Sakano et al., arXiv:1205.3005)."}, "notes": ["The bands, and so the gap, were made self-consistent with spin–orbit coupling, with no atom moved.", "The crystal has an inversion, which with time reversal keeps every level twofold, so no band's spins are split.", "Coordinates of k are in the reciprocal axes of the conventional cell."], "caution": "The crystal's structure or ground state is in some doubt; see the notes after the results.", "values": {"r²SCAN_gap_without_the_coupling_eV": 1.98, "r²SCAN_gap_with_the_coupling_eV": 1.98, "valence_top_at": "zone-boundary point k = (0, 0.5, 0)", "conduction_bottom_at": "zone-boundary point k = (0.5, 0, 0.5)", "valence_spin_splitting_meV": 0, "valence_spin_splitting_coefficient_α_eV_Å": 0, "conduction_spin_splitting_meV": 0, "conduction_spin_splitting_coefficient_α_eV_Å": 0}, "structure": {"cell": {"a": 5.689, "b": 7.87, "c": 13.555, "alpha": 86.99, "beta": 83.24, "gamma": 86.31}, "sites": [["C", "2i", 0.0476, 0.1029, 0.2943], ["C", "2i", 0.0893, 0.5064, 0.8013], ["C", "2i", 0.1099, 0.6656, 0.3411], ["C", "2i", 0.1101, 0.5805, 0.1721], ["C", "2i", 0.0962, 0.4179, 0.6318], ["C", "2i", 0.136, 0.1157, 0.1934], ["C", "2i", 0.1582, 0.9791, 0.6827], ["C", "2i", 0.1697, 0.0258, 0.853], ["C", "2i", 0.1928, 0.5031, 0.7028], ["C", "2i", 0.2277, 0.6722, 0.2402], ["H", "2i", 0.1361, 0.1565, 0.3505], ["H", "2i", 0.1684, 0.5729, 0.8559], ["H", "2i", 0.1823, 0.4152, 0.5564], ["H", "2i", 0.1932, 0.079, 0.9945], ["H", "2i", 0.2466, 0.9967, 0.6079], ["H", "2i", 0.2979, 0.1796, 0.1699], ["H", "2i", 0.4101, 0.1149, 0.7393], ["H", "2i", 0.4171, 0.1618, 0.9042], ["O", "2i", 0.0746, 0.7697, 0.4975], ["O", "2i", 0.2262, 0.4389, 0.029], ["O", "2i", 0.2762, 0.7101, 0.0265], ["O", "2i", 0.3971, 0.8146, 0.4014], ["O", "2i", 0.4138, 0.7452, 0.2122], ["O", "2i", 0.501, 0.4115, 0.411], ["O", "2i", 0.4843, 0.6682, 0.7405], ["N", "2i", 0.0312, 0.0558, 0.1218], ["N", "2i", 0.201, 0.7548, 0.4179], ["N", "2i", 0.2128, 0.5765, 0.0687], ["N", "2i", 0.2621, 0.0436, 0.7556], ["N", "2i", 0.2763, 0.0885, 0.923], ["N", "2i", 0.4053, 0.5918, 0.6752]], "relaxed_in": "r²SCAN+rVV10", "starting_structure": "a measured one from the Crystallography Open Database"}, "ground_state": {"method": "r²SCAN+rVV10", "program": "dft", "energy_above_hull_meV_per_atom": 488, "magnetic_order": "none"}, "notes_on_the_results": {"notes": ["Without the coupling, neither edge is a threefold level that lies clear of the other bands, so no split-off energy is given.", "The remaining notes are on the crystal's structure and ground state.", "Its volume ends 7% smaller than in the measured structure from which it began. The calculation leaves out thermal and zero-point expansion.", "In our tests on crystals of molecules, so narrow a gap in r²SCAN+rVV10 was typically 25 to 40% narrower than HSE06's, which may itself be too narrow."]}, "run_times": {"this_property": ["r²SCAN single point, 2 runs (62 atoms): 14 s (16 k-points) and 42 s (72 k-points) on 16 vCPUs (Intel Xeon).", "r²SCAN single point with band energies, 2 runs (62 atoms, 16 k-points): 32 s (bands at 44 k-points) and 40 s (bands at 71 k-points) on 16 vCPUs (Intel Xeon).", "r²SCAN+SOC single point with band energies (62 atoms, 16 k-points, with a search for the band edges over many further k-points): 22 s on 16 vCPUs (Intel Xeon).", "Together these used 40 vCPU-minutes."]}}